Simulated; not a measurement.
{"material": "amorphous SiO₂/largely crystalline HfO₂ with an oxide layer of 75% B and 25% Pm", "family": "dipole layers between amorphous silica and largely crystalline hafnia", "design": {"dopant": "B", "codopant": "Pm", "share": 25}, "added_cations_1e14_per_cm2": {"B": 5.44, "Pm": 1.81}, "method": "Learned potentials made this structure. NEP89 quenched the two films, and PET-MAD relaxed them, and then, with every mass set to 25 u, melted the middle of the stack at 5000 K, held it at 3200 K for 4.5 ps, cooled it to 1400 K in 9 ps and then to 100 K, and relaxed it. r²SCAN in our DFT code at 500 eV (PAW, Γ point, dipole correction) then relaxed it for up to 12 steps, towards 0.12 eV/Å. Atoms tagged 0 stayed where the potentials put them, and those tagged 2 moved as one body. The undoped stacks' and crystalline oxides' values were calculated beforehand in our DFT code, with the same PAW files. A threshold shift is the vacuum step of a blank, which is the same stack with a layer of HfO₂, less this stack's. The learned potential is poor for open 4f shells, so it melted La in place of Pm, and only the DFT relaxation tells the two apart. There Pm is trivalent, with its 4f electrons held in the core, so their levels are left out of the gap.", "check_against_measurements": "This method missed its check: for six elements, differences between mean shifts were 0.32 V off, where 0.25 was allowed and predicting no change gives 0.44. That supports a large change's direction, and not its size. The other quantities are unchecked. No measured shift was compared for B. No measured shift was compared for Pm.", "limits": "There is no silicon channel, gate metal or fixed charge, and the layer was put at the interface by hand. The potentials have no explicit long-range electrostatics. PET-MAD's energies favour large dipoles more than r²SCAN's do, so it probably exaggerates differences between layers. The slab's free faces can set its gap. The melt's height is fixed by an assumed volume for each oxide, which the added thickness mostly repeats.", "note": "This is one small glass. Its step scatters from glass to glass by 0.6 to 1.2 V, depending on the layer, so only the mean of many is a prediction. A state's shares are as our DFT code divides it among the atoms, and another division would give other shares.", "caution": "Some of these results are doubtful; see the notes after them.", "zero_of_the_shifts": "The blank only adds HfO₂ to HfO₂, which should shift nothing, yet its vacuum step lies 0.26 ± 0.05 V from that of the stack with no layer, for an unknown cause. So the zero of these shifts is unsure by about that much, and those from the blank were mostly more negative than the measured ones.", "threshold_shift_of_all_cells_V": {"mean": -0.311, "standard_error": 0.077, "cells": 128, "mean_from_the_stack_with_no_layer": -0.047}, "r2SCAN": {"vacuum_step_hafnia_less_silica_eV": -0.573, "slab_gap_eV": 3.874, "highest_filled_state_shares": {"Si": 0.0, "O": 0.96, "Hf": 0.04, "B": 0.0, "Pm": 0.0}, "lowest_empty_state_shares": {"Si": 0.01, "O": 0.41, "Hf": 0.38, "B": 0.01, "Pm": 0.18}, "threshold_shift_V": -1.259, "largest_force_left_eV_per_angstrom": 0.059, "dopants": {"B": {"effective_coordination_number": 3.11, "oxygen_bond_angstrom": 1.392, "share_of_its_oxygens_on_Si": 0.39, "share_of_its_oxygens_on_Hf": 0.67}, "Pm": {"effective_coordination_number": 4.91, "oxygen_bond_angstrom": 2.385, "share_of_its_oxygens_on_Si": 0.27, "share_of_its_oxygens_on_Hf": 0.73}}, "Si_O_Si_bridges": 41, "oxygens_on_one_Si": 14, "O_O_bonds": 0}, "structure_from_the_learned_potentials": {"cell_angstrom": [10.5, 10.5, 29.0], "elements": "Si O O O O Si O Si O O O O O O O O Si O O O O Si Si O Si Si Si Si O O O O O O O O O Si O O O Si Si O O O Si O Si Si Si Si O O Si O O O O O O O Si Si O O Si Si O Si O O Hf O O O Hf O O Hf O Hf Hf Hf O O O Hf Hf Hf O O O O O O O O O O O Hf O Hf Hf O O O Hf Hf O Hf O Hf O O O O O Hf Hf O O O O O Hf O O O O Hf Hf O Hf O O O O O O O Hf Hf O O O B B O B B O Pm O O O O B B O Pm O O", "tags": "11111001100110100000000001110111011111111100100110011011011010110000000121211111112121121212121212212222112111111121222221222111221221112222122211111111111111111111", "positions_angstrom": [[0.258, 9.251, 14.006], [5.893, 3.801, 11.355], [8.828, 1.008, 11.419], [9.417, 8.736, 14.869], [4.114, 0.134, 10.431], [8.188, 0.898, 6.873], [1.486, 5.811, 5.224], [2.657, 0.146, 11.139], [0.009, 5.949, 12.032], [5.612, 6.841, 7.221], [10.018, 4.666, 8.484], [8.214, 3.246, 10.15], [10.369, 5.844, 16.042], [2.063, 1.444, 7.844], [8.796, 9.106, 10.396], [3.98, 1.221, 5.896], [5.26, 0.381, 6.466], [0.76, 6.857, 7.54], [5.217, 0.581, 8.067], [10.128, 4.132, 5.977], [8.543, 2.496, 7.2], [6.962, 6.324, 8.019], [1.515, 7.2, 6.133], [6.756, 0.891, 6.061], [4.861, 9.972, 9.175], [1.506, 5.727, 11.472], [9.424, 2.209, 10.515], [8.313, 3.132, 14.366], [9.312, 0.175, 5.899], [1.094, 2.34, 13.797], [8.756, 6.672, 13.795], [2.048, 4.313, 12.124], [3.102, 7.544, 6.347], [10.28, 9.511, 12.497], [5.181, 1.631, 12.823], [2.818, 9.447, 12.227], [6.257, 9.417, 9.822], [9.142, 5.504, 12.734], [1.542, 10.349, 10.031], [10.246, 1.619, 9.234], [6.657, 5.416, 9.372], [5.528, 3.198, 12.853], [1.259, 4.335, 5.938], [4.125, 8.691, 8.482], [1.525, 5.648, 9.851], [7.865, 5.227, 7.154], [2.407, 1.551, 6.214], [8.109, 5.438, 17.621], [9.318, 4.832, 16.737], [0.943, 5.465, 8.361], [9.067, 4.085, 7.232], [7.742, 9.156, 9.18], [4.581, 6.466, 16.031], [0.387, 9.993, 7.763], [8.825, 9.918, 11.806], [9.339, 4.069, 13.503], [1.448, 0.438, 5.518], [6.9, 3.384, 13.722], [8.466, 3.77, 15.859], [7.754, 7.709, 8.452], [0.074, 2.928, 11.391], [8.077, 10.421, 8.218], [7.169, 4.457, 10.6], [1.418, 2.817, 12.271], [0.643, 8.482, 5.581], [5.111, 9.277, 6.142], [0.287, 9.986, 6.14], [4.492, 8.036, 7.025], [2.027, 2.975, 5.48], [0.948, 0.635, 8.764], [1.867, 4.512, 7.441], [4.446, 4.114, 13.638], [8.39, 9.785, 22.237], [0.472, 6.643, 19.235], [4.509, 9.778, 23.724], [5.679, 0.516, 18.799], [9.633, 1.031, 19.622], [0.527, 2.07, 16.111], [1.68, 7.236, 16.914], [2.14, 8.03, 18.967], [7.679, 7.412, 15.766], [6.165, 5.994, 17.267], [0.555, 1.024, 23.334], [3.895, 4.504, 15.485], [7.274, 1.036, 21.954], [3.266, 1.333, 17.725], [8.503, 1.548, 14.714], [5.806, 1.031, 23.348], [8.991, 0.193, 16.076], [3.147, 6.269, 22.243], [0.565, 9.213, 19.18], [1.7, 9.771, 23.762], [3.084, 6.498, 20.008], [4.509, 6.273, 23.725], [8.819, 8.662, 17.545], [1.701, 6.269, 23.762], [5.262, 1.361, 16.409], [6.954, 6.285, 23.776], [1.704, 2.77, 23.761], [8.646, 6.276, 20.142], [4.559, 4.529, 21.76], [0.557, 8.022, 23.339], [4.555, 1.026, 21.762], [0.556, 4.522, 23.338], [3.972, 0.844, 19.677], [1.481, 4.108, 19.447], [4.512, 2.781, 23.717], [3.119, 4.3, 17.558], [1.57, 2.85, 17.739], [9.439, 8.084, 19.473], [7.594, 9.589, 12.76], [5.289, 9.8, 17.144], [3.577, 2.739, 20.115], [10.129, 4.848, 19.704], [9.802, 1.036, 21.75], [8.593, 9.838, 20.128], [9.806, 8.03, 21.755], [4.559, 8.021, 21.765], [9.759, 9.785, 23.708], [5.806, 4.531, 23.35], [8.392, 6.285, 22.243], [6.42, 8.086, 17.643], [7.277, 8.033, 21.957], [6.955, 2.782, 23.77], [6.952, 9.783, 23.767], [10.18, 3.958, 17.79], [3.602, 4.666, 19.479], [5.506, 5.013, 18.825], [2.028, 1.021, 21.946], [9.76, 6.28, 23.716], [7.2, 9.771, 16.172], [8.39, 2.786, 22.239], [3.145, 9.772, 22.245], [3.106, 9.648, 20.073], [3.228, 7.888, 15.52], [0.901, 1.497, 18.986], [9.804, 4.533, 21.754], [2.033, 8.02, 21.953], [7.277, 4.538, 21.959], [2.029, 4.521, 21.948], [8.74, 2.818, 19.989], [9.762, 2.781, 23.71], [5.808, 8.029, 23.352], [3.145, 2.773, 22.24], [0.358, 0.216, 14.805], [3.91, 7.782, 13.481], [3.243, 2.555, 15.757], [2.96, 8.044, 12.556], [3.956, 1.748, 16.571], [3.604, 8.704, 17.57], [8.613, 7.565, 14.788], [7.606, 8.446, 16.854], [2.146, 5.689, 15.248], [6.823, 2.727, 17.826], [8.674, 1.157, 17.739], [2.386, 1.622, 11.733], [4.458, 9.509, 15.33], [7.97, 5.417, 11.639], [0.736, 1.61, 14.871], [1.215, 6.216, 16.108], [5.764, 4.215, 16.334], [5.423, 9.988, 13.203], [2.322, 7.083, 11.826], [1.522, 8.396, 14.379]]}, "structure_after_r2SCAN": {"cell_angstrom": [10.5, 10.5, 29.0], "elements": "Si O O O O Si O Si O O O O O O O O Si O O O O Si Si O Si Si Si Si O O O O O O O O O Si O O O Si Si O O O Si O Si Si Si Si O O Si O O O O O O O Si Si O O Si Si O Si O O Hf O O O Hf O O Hf O Hf Hf Hf O O O Hf Hf Hf O O O O O O O O O O O Hf O Hf Hf O O O Hf Hf O Hf O Hf O O O O O Hf Hf O O O O O Hf O O O O Hf Hf O Hf O O O O O O O Hf Hf O O O B B O B B O Pm O O O O B B O Pm O O", "tags": "11111001100110100000000001110111011111111100100110011011011010110000000121211111112121121212121212212222112111111121222221222111221221112222122211111111111111111111", "positions_angstrom": [[0.288, 9.51, 13.972], [5.957, 3.878, 11.333], [8.7, 1.1, 11.311], [9.458, 8.952, 14.782], [4.139, 0.221, 10.396], [8.188, 0.898, 6.873], [1.486, 5.811, 5.224], [2.68, 0.239, 11.105], [0.062, 6.174, 12.008], [5.612, 6.841, 7.221], [10.018, 4.666, 8.484], [8.262, 3.357, 10.096], [10.426, 6.163, 15.89], [2.063, 1.444, 7.844], [8.79, 9.142, 10.42], [3.98, 1.221, 5.896], [5.26, 0.381, 6.466], [0.76, 6.857, 7.54], [5.217, 0.581, 8.067], [10.128, 4.132, 5.977], [8.543, 2.496, 7.2], [6.962, 6.324, 8.019], [1.515, 7.2, 6.133], [6.756, 0.891, 6.061], [4.861, 9.972, 9.175], [1.548, 5.847, 11.459], [9.42, 2.277, 10.482], [8.393, 3.362, 14.314], [9.312, 0.175, 5.899], [1.15, 2.484, 13.788], [8.709, 6.896, 13.726], [2.032, 4.408, 12.093], [3.102, 7.544, 6.347], [10.273, 9.816, 12.478], [5.141, 1.811, 12.85], [2.884, 9.542, 12.169], [6.252, 9.413, 9.817], [9.176, 5.732, 12.686], [1.574, 10.361, 10.014], [10.267, 1.644, 9.232], [6.644, 5.453, 9.361], [5.57, 3.356, 12.848], [1.259, 4.335, 5.938], [4.125, 8.691, 8.482], [1.539, 5.707, 9.837], [7.865, 5.227, 7.154], [2.407, 1.551, 6.214], [8.231, 5.824, 17.536], [9.366, 5.158, 16.593], [0.943, 5.465, 8.361], [9.067, 4.085, 7.232], [7.746, 9.157, 9.19], [4.64, 6.89, 16.024], [0.387, 9.993, 7.763], [8.781, 10.045, 11.784], [9.406, 4.317, 13.466], [1.448, 0.438, 5.518], [6.965, 3.504, 13.68], [8.471, 4.079, 15.784], [7.754, 7.709, 8.452], [0.05, 2.955, 11.409], [8.077, 10.421, 8.218], [7.218, 4.543, 10.588], [1.422, 2.907, 12.253], [0.643, 8.482, 5.581], [5.111, 9.277, 6.142], [0.287, 9.986, 6.14], [4.492, 8.036, 7.025], [2.027, 2.975, 5.48], [0.948, 0.635, 8.764], [1.867, 4.512, 7.441], [4.58, 4.416, 13.566], [8.275, 10.403, 22.054], [0.407, 7.254, 19.171], [4.394, 10.396, 23.54], [5.643, 1.068, 18.694], [9.597, 1.624, 19.469], [0.647, 2.318, 16.135], [1.671, 7.63, 16.807], [2.08, 8.607, 18.81], [7.639, 7.784, 15.659], [6.253, 6.434, 17.206], [0.44, 1.642, 23.151], [4.007, 4.925, 15.386], [7.16, 1.654, 21.771], [3.273, 1.796, 17.555], [8.71, 1.813, 14.634], [5.691, 1.649, 23.164], [9.062, 0.488, 16.089], [3.032, 6.888, 22.06], [0.484, 9.812, 18.876], [1.585, 10.39, 23.578], [3.055, 7.092, 19.826], [4.394, 6.891, 23.542], [8.795, 9.153, 17.362], [1.586, 6.887, 23.579], [5.312, 1.824, 16.307], [6.839, 6.903, 23.592], [1.589, 3.388, 23.578], [8.538, 6.889, 19.949], [4.444, 5.147, 21.576], [0.442, 8.64, 23.155], [4.44, 1.644, 21.579], [0.441, 5.14, 23.154], [3.907, 1.412, 19.515], [1.442, 4.8, 19.256], [4.397, 3.399, 23.533], [3.216, 4.715, 17.437], [1.615, 3.341, 17.715], [9.382, 8.679, 19.346], [7.556, 9.708, 12.742], [5.295, 10.28, 17.032], [3.44, 3.31, 19.912], [10.038, 5.449, 19.498], [9.687, 1.654, 21.567], [8.535, 10.444, 19.954], [9.691, 8.648, 21.571], [4.444, 8.639, 21.582], [9.644, 10.403, 23.525], [5.691, 5.15, 23.166], [8.277, 6.903, 22.06], [6.423, 8.561, 17.53], [7.162, 8.651, 21.774], [6.84, 3.401, 23.586], [6.837, 10.401, 23.584], [10.22, 4.319, 17.663], [3.605, 5.251, 19.34], [5.558, 5.477, 18.756], [1.913, 1.64, 21.763], [9.646, 6.898, 23.533], [7.188, 10.189, 15.99], [8.275, 3.404, 22.056], [3.03, 10.39, 22.061], [3.005, 10.234, 19.896], [3.274, 8.261, 15.473], [0.935, 2.082, 19.032], [9.689, 5.151, 21.57], [1.918, 8.638, 21.77], [7.162, 5.156, 21.776], [1.914, 5.139, 21.765], [8.6, 3.382, 19.782], [9.648, 3.399, 23.527], [5.693, 8.647, 23.169], [3.03, 3.391, 22.056], [0.436, 0.416, 14.868], [4.002, 7.986, 13.467], [3.325, 3.007, 15.573], [3.038, 8.158, 12.53], [3.997, 2.213, 16.418], [3.577, 9.2, 17.43], [8.6, 7.846, 14.683], [7.559, 8.894, 16.676], [2.231, 6.084, 15.164], [6.829, 3.152, 17.749], [8.635, 1.638, 17.603], [2.377, 1.707, 11.685], [4.501, 9.901, 15.209], [8.03, 5.555, 11.57], [0.808, 1.819, 14.906], [1.257, 6.595, 15.985], [5.87, 4.669, 16.263], [5.414, 10.169, 13.135], [2.446, 7.147, 11.824], [1.581, 8.665, 14.256]]}, "notes_on_the_results": {"known_limit": "Where our DFT code holds a lanthanide's 4f shell in the core, it uses pslibrary's PAW files with an added f projector. That projector was set by agreement with VASP, so a repeat in VASP isn't wholly independent. "}, "run_times": ["melt and quench of 2 cells with the learned potential PET-MAD, 64 runs (164 atoms): 3,337 to 7,454 s each on 4 vCPUs (AMD EPYC).", "r²SCAN relaxation in our DFT code, 128 runs (164 atoms): 127 to 736 s each on 16 vCPUs (AMD EPYC, Intel Xeon).", "HSE06 single point in our DFT code, 4 runs (164 atoms): 388 to 731 s each on 16 vCPUs (AMD EPYC, Intel Xeon)."]}